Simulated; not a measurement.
{"material": "amorphous Si₅₆Ca₄₄ oxynitride with 31% N", "family": "silicate glasses and oxynitrides", "design": {"base": "Si", "second": "Ca", "second_percent": 44, "third": null, "third_percent": 0, "fourth": null, "fourth_percent": 0, "nitrogen": 31}, "nominal_atomic_percent": {"Ca": 18.72, "N": 17.81, "O": 39.65, "Si": 23.82}, "method": "One cell of this glass, which learned potentials quenched from the melt and DFT then relaxed. One cell's values scatter about the glass's. Springs kept the hot anions from pairing. So fast a quench leaves more disorder than a real glass has, and the composition may really crystallise or unmix. VASP then calculated the cells in r²SCAN+rVV10 at one k-point, without spin. A learned potential proposes how the ions follow a strain or a field, and directions in which it slides are pinned. That can leave one cell's modulus a fifth too high. The moduli are Voigt's averages, an upper bound. Neighbours are counted within 1.32 times the cation's usual distance to its three nearest anions, and their means are over the cations. The mean bond length averages each kind of bond's median. The formation energy is from the elements' crystals and molecules, with no correction. The electrons' responses are plain r²SCAN's. The spectrum is of independent electrons on a finer mesh, with the empty bands raised by HSE06's shift. Tauc's line is fitted where α is 30,000 to 200,000 per cm, and no gap is given where it ends well below the cells' lowest transitions. The index is at 633 nm, from ε∞ in a finite field, with that spectrum's dispersion.", "check_against_measurements": {"summary": "Against measurements on dense films and bulk glasses of oxides and oxynitrides, this method's mean error, and its root-mean-square error in a change, were: density 1% low and 5% (45 cases); Young's modulus 18% low and 21% (29 cases); index 1% high and 3% (34 cases); dielectric constant κ 3% low and 37% (76 cases); Tauc gap 13% low and 23% (31 cases, and 1 with no value). Over amorphous materials of all sorts, they were 1% high and 2% for 50 bond lengths, and 1% high and 13% for 53 coordination numbers. No formation energy or thermal conductivity was compared.", "properties": {"density": {"bar": "met", "least_change_taken_as_resolved": "12%"}, "Young's modulus": {"bar": "missed, with an error in a change of 21% (23% among films), against a bar of 11% and 64% for predicting no change", "least_change_taken_as_resolved": "26%"}, "refractive index": {"bar": "missed, with an error in a change of 4.1% among films, against a bar of 3.5% and 19% for predicting no change", "least_change_taken_as_resolved": "7%"}, "dielectric constant κ": {"bar": "missed, with an error in a change of 37% (45% among films), against a bar of 15% and 90% for predicting no change", "least_change_taken_as_resolved": "45%"}, "Tauc gap": {"bar": "missed, with an error in a change of 23%, against a bar of 9% and 39% for predicting no change", "least_change_taken_as_resolved": "26%"}, "mean bond length": {"bar": "missed, with an error in a change of 2.7% among films, against a bar of 2% and 22% for predicting no change", "least_change_taken_as_resolved": "4%"}, "mean coordination number": {"bar": "missed, with an error in a change of 13% (15% among films), against a bar of 10% and 69% for predicting no change", "least_change_taken_as_resolved": "17%"}}}, "atoms_in_the_cell": {"Ca": 19, "N": 18, "O": 40, "Si": 24}, "density_g_per_cm3": 2.955, "youngs_modulus_gpa": 108.587, "mean_coordination": 5.023, "mean_bond_length_angstrom": 2.099, "formation_energy_ev_per_atom": -2.584, "static_dielectric_constant": 10.043, "refractive_index": 1.784, "tauc_gap_ev": 5.138, "bulk_modulus_gpa": 92.782, "shear_modulus_gpa": 41.606, "electronic_dielectric_constant": 3.107, "hse06_gap_between_levels_at_gamma_ev": 3.92, "failures": [], "structure_from_the_learned_potential": {"cubic_cell_side_angstrom": 10.95, "positions_angstrom": {"Ca": [[10.17, 0.218, 10.182], [6.685, 10.291, 10.562], [1.429, 5.244, 3.709], [4.528, 1.582, 8.541], [1.7, 2.983, 0.011], [3.766, 8.614, 8.603], [8.813, 6.429, 10.685], [2.41, 4.175, 7.285], [8.299, 4.048, 2.793], [6.022, 3.682, 10.701], [0.766, 8.273, 0.827], [5.4, 2.458, 5.837], [9.563, 0.773, 2.382], [7.582, 0.151, 5.223], [10.902, 9.557, 5.19], [4.716, 9.448, 2.551], [6.805, 8.005, 5.062], [9.225, 6.595, 6.955], [2.425, 1.639, 4.073]], "N": [[8.309, 10.639, 8.83], [2.424, 9.421, 2.516], [0.406, 7.844, 3.571], [4.585, 8.554, 6.44], [8.903, 4.357, 7.148], [1.858, 8.242, 6.877], [4.598, 2.075, 3.601], [9.125, 2.284, 9.208], [3.348, 4.46, 2.14], [5.307, 0.525, 1.348], [7.64, 1.827, 6.888], [2.958, 7.176, 4.462], [0.81, 0.798, 6.123], [10.241, 4.431, 9.661], [6.911, 5.987, 3.441], [7.292, 3.714, 4.921], [1.29, 9.171, 9.512], [6.629, 6.28, 0.513]], "O": [[0.185, 6.376, 0.057], [7.397, 1.389, 3.023], [0.274, 6.704, 8.434], [2.835, 10.831, 8.046], [10.148, 5.38, 3.139], [3.993, 6.161, 10.904], [8.811, 9.858, 3.598], [8.194, 3.954, 0.417], [9.21, 7.648, 2.04], [10.292, 2.363, 0.754], [2.493, 1.032, 1.584], [5.383, 0.28, 6.804], [5.617, 6.204, 8.864], [5.315, 8.442, 10.25], [10.301, 9.001, 7.523], [3.451, 10.691, 10.44], [3.152, 2.08, 6.756], [9.083, 7.233, 4.823], [0.656, 0.47, 3.378], [6.542, 1.58, 9.5], [9.69, 2.458, 5.258], [4.733, 7.04, 2.223], [0.276, 3.095, 7.439], [5.919, 3.336, 1.994], [7.991, 9.207, 6.505], [8.486, 10.041, 0.973], [3.652, 6.176, 6.99], [5.663, 10.039, 4.494], [1.265, 3.382, 5.066], [1.25, 1.098, 9.747], [8.414, 7.843, 8.835], [6.201, 5.934, 6.197], [3.21, 10.767, 5.443], [4.828, 4.556, 4.413], [3.912, 2.318, 10.686], [6.824, 8.442, 2.351], [0.294, 10.459, 1.063], [4.891, 3.981, 7.649], [2.213, 6.84, 1.936], [1.9, 4.76, 9.447]], "Si": [[3.859, 0.937, 0.598], [4.723, 10.11, 5.844], [3.194, 7.61, 6.047], [2.048, 7.949, 3.307], [5.45, 6.849, 10.4], [0.552, 5.603, 9.669], [2.38, 0.636, 6.637], [8.635, 9.223, 7.992], [1.45, 10.734, 2.146], [0.255, 2.381, 5.918], [5.881, 1.642, 2.527], [2.037, 10.69, 9.51], [6.374, 6.801, 2.103], [7.841, 1.313, 8.489], [9.848, 3.553, 8.242], [8.378, 9.066, 2.254], [8.34, 3.16, 6.095], [4.574, 3.688, 3.007], [9.937, 6.956, 3.472], [5.129, 5.564, 7.434], [0.765, 8.315, 8.104], [9.422, 3.226, 10.646], [6.377, 5.075, 4.732], [3.579, 6.039, 1.554]]}}, "structure_relaxed_by_dft": {"cubic_cell_side_angstrom": 10.936, "positions_angstrom": {"Ca": [[10.143, 0.247, 10.198], [6.684, 10.27, 10.548], [1.421, 5.226, 3.676], [4.524, 1.566, 8.529], [1.713, 2.996, 0.062], [3.766, 8.599, 8.592], [8.82, 6.393, 10.683], [2.414, 4.167, 7.291], [8.293, 4.023, 2.791], [6.014, 3.668, 10.662], [0.741, 8.266, 0.828], [5.387, 2.471, 5.834], [9.57, 0.781, 2.418], [7.556, 0.136, 5.248], [10.91, 9.517, 5.198], [4.72, 9.434, 2.516], [6.777, 7.993, 5.041], [9.141, 6.602, 6.958], [2.429, 1.648, 4.072]], "N": [[8.306, 10.636, 8.819], [2.428, 9.406, 2.493], [0.423, 7.81, 3.578], [4.571, 8.542, 6.428], [8.89, 4.359, 7.138], [1.829, 8.235, 6.829], [4.602, 2.063, 3.593], [9.104, 2.291, 9.204], [3.33, 4.442, 2.128], [5.318, 0.527, 1.336], [7.613, 1.835, 6.886], [2.98, 7.16, 4.44], [0.799, 0.799, 6.116], [10.235, 4.43, 9.652], [6.913, 5.981, 3.431], [7.265, 3.704, 4.913], [1.293, 9.145, 9.494], [6.634, 6.285, 0.504]], "O": [[0.199, 6.363, 0.069], [7.404, 1.401, 3.02], [0.28, 6.681, 8.416], [2.824, 10.81, 8.035], [10.132, 5.366, 3.111], [4.0, 6.146, 10.879], [8.804, 9.839, 3.616], [8.179, 3.955, 0.423], [9.216, 7.653, 2.035], [10.288, 2.372, 0.774], [2.5, 1.048, 1.585], [5.38, 0.285, 6.773], [5.62, 6.235, 8.835], [5.293, 8.448, 10.252], [10.272, 8.969, 7.516], [3.446, 10.68, 10.427], [3.147, 2.072, 6.738], [9.074, 7.222, 4.817], [0.67, 0.471, 3.378], [6.525, 1.569, 9.498], [9.664, 2.455, 5.242], [4.728, 7.025, 2.211], [0.277, 3.101, 7.426], [5.912, 3.342, 1.981], [7.943, 9.146, 6.533], [8.482, 10.057, 0.988], [3.641, 6.172, 6.986], [5.65, 10.012, 4.47], [1.25, 3.383, 5.049], [1.247, 1.1, 9.75], [8.415, 7.84, 8.891], [6.195, 5.93, 6.181], [3.195, 10.747, 5.427], [4.811, 4.549, 4.401], [3.913, 2.325, 10.666], [6.82, 8.433, 2.342], [0.298, 10.45, 1.064], [4.892, 3.982, 7.644], [2.211, 6.833, 1.917], [1.912, 4.745, 9.449]], "Si": [[3.865, 0.942, 0.592], [4.707, 10.095, 5.822], [3.186, 7.598, 6.029], [2.061, 7.936, 3.289], [5.452, 6.849, 10.385], [0.563, 5.594, 9.66], [2.367, 0.627, 6.628], [8.619, 9.207, 8.01], [1.464, 10.726, 2.14], [0.243, 2.38, 5.906], [5.886, 1.641, 2.518], [2.027, 10.671, 9.503], [6.369, 6.79, 2.095], [7.826, 1.317, 8.481], [9.834, 3.553, 8.234], [8.371, 9.065, 2.258], [8.318, 3.16, 6.087], [4.562, 3.673, 2.996], [9.93, 6.944, 3.466], [5.124, 5.569, 7.421], [0.761, 8.291, 8.085], [9.416, 3.23, 10.638], [6.36, 5.069, 4.712], [3.572, 6.022, 1.543]]}}, "run_times": ["melt and quench on the learned potential PET-MAD-S 1.6, 6 runs (101 atoms): 4,031 to 4,603 s each on 4 vCPUs (AMD EPYC, Intel Xeon).", "r²SCAN+rVV10 relaxation in VASP, 6 runs (101 atoms): 297 to 1,548 s each on 16 vCPUs (AMD EPYC, Intel Xeon).", "r²SCAN response to a field in VASP, 4 runs (101 atoms): 944 to 1,848 s each on 16 vCPUs (AMD EPYC).", "r²SCAN+rVV10 force constants in VASP, 4 runs (101 atoms): 580 to 1,406 s each on 16 vCPUs (AMD EPYC).", "r²SCAN+rVV10 elastic constants in VASP, 6 runs (101 atoms): 649 to 1,428 s each on 16 vCPUs (AMD EPYC, Intel Xeon).", "HSE06 levels in VASP, 4 runs (101 atoms): 166 to 216 s each on 16 vCPUs (AMD EPYC, Intel Xeon).", "r²SCAN optical spectrum in VASP, 4 runs (101 atoms): 474 to 702 s each on 16 vCPUs (AMD EPYC, Intel Xeon)."]}